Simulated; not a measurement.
{"formula": "MgVSiO5", "space_group": "P1", "property": "relaxed structure and formation energy", "method": {"name": "r²SCAN+U (U = 1 eV on V)", "program": "dft", "known_error": "On oxides and halides with a U in our tests, it missed measured formation enthalpies by 0.03 eV per atom and volumes by 1% on average. Its competing phases and elements may have used any of our builds. Put on one zero, their energies agreed within 0.13 meV per atom in nine of ten, but about one magnetic run in fifty ended in another state."}, "notes": ["A learned potential took the relaxation's first steps, and DFT finished it. No distortion of lower symmetry was looked for, except any that an order of spins or orbitals brings, so the crystal may be unstable against one.", "The hull is built from a list of measured and predicted phases of these elements, in the same method. Most of those were relaxed by a learned potential and then loosely by DFT, which in a few left the potential's cell as it was.", "The energies of the metals with a U, and of O₂, F₂ and Cl₂, each have a shift that is fitted to measured formation enthalpies.", "A label such as Mg1 counts that element's sites, in the structure's order.", "The formation energy is relative to hcp Mg, V's fitted energy, diamond Si and O₂'s fitted energy.", "The relaxed crystal is itself among the listed phases, one from the Materials Project.", "Its gap is called direct or indirect in the zone of the magnetic cell, which is twice as large as the crystal's primitive cell and folds its bands.", "In our tests on six oxides and oxyhalides of Ti or V with one d electron, the gap in r²SCAN with a U was 0.1 to 0.7 eV too narrow in three, but about 0.8 too wide in the three whose measured gaps are only 0.1 to 0.2 eV.", "r²SCAN+U can choose the wrong magnetic order, or give one to a crystal that really has none.", "A U can give moments to a compound with one d electron that really has none, as it does the metal SrVO₃, and VO₂, whose ions really pair."], "caution": "Some of these results are doubtful; see the notes after them.", "values": {"formation_energy_eV_per_atom": -2.851, "energy_above_hull_meV_per_atom": 46, "band_gap_eV": 1.35, "gap_is_direct": true, "least_direct_gap_eV": 1.35, "density_g_per_cm3": 3.69, "volume_Å3_per_atom": 10.3, "magnetic_order": "antiferromagnetic", "kind_of_order_is_decided_in_this_method": false, "net_moment_μB_per_formula_unit": 0.0, "dimensions_of_bonding": 3, "is_polar": true, "nearest_neighbours_Å": {"Si–O": 1.62, "V–O": 1.69, "Mg–O": 2.01}, "neighbours": {"Mg1": "5 O at 2.01 to 2.11 Å [distorted MgO₅ square pyramid]", "Mg2": "7 O at 2.09 to 2.63 Å [1 more O at 3.00 Å]", "V1 and V2": "6 O (1 at 1.69 to 1.70 and 5 at 1.93 to 2.10 Å) [VO₆ octahedron, uneven bonds, angles 80 to 100°]", "Si1 and Si2": "4 O at 1.62 to 1.65 Å [SiO₄ tetrahedron, angles 100 to 118°]", "O1 and O2": "1 Si at 1.62 to 1.64 Å, 1 V at 1.95 to 2.01 Å and 1 Mg at 2.20 to 2.35 Å", "O3, O4, O7 and O9": "1 Si at 1.63 Å, 1 V at 1.93 to 1.97 Å and 1 Mg at 2.01 to 2.09 Å", "O5 and O8": "2 V (1 at 1.69 to 1.70 and 1 at 2.05 to 2.10 Å) and 1 Mg at 2.03 to 2.15 Å", "O6": "1 Si at 1.64 Å, 1 V at 2.05 Å and 2 Mg at 2.06 and 2.63 Å", "O10": "1 Si at 1.65 Å, 1 V at 2.03 Å and 2 Mg at 2.11 and 2.36 Å"}, "shortest_distances_of_other_pairs_Å": {"Mg–Si": 2.89, "Mg–V": 2.96, "V–Si": 3.09, "V–V": 3.43, "Mg–Mg": 3.72, "Si–Si": 3.8}, "lowest_mixture_of_other_formulas": [{"formula": "MgSiO3", "space_group": "P2_1/c", "share_of_atoms": 0.357, "formation_energy_eV_per_atom": -3.158, "structure_is_from": "the Materials Project"}, {"formula": "V5O9", "space_group": "P-1", "share_of_atoms": 0.25, "formation_energy_eV_per_atom": -2.498}, {"formula": "Mg3V2O8", "space_group": "Cmce", "share_of_atoms": 0.232, "formation_energy_eV_per_atom": -2.774, "structure_is_from": "the Materials Project"}, {"formula": "SiO2", "space_group": "P3_221", "share_of_atoms": 0.161, "formation_energy_eV_per_atom": -3.12, "structure_is_from": "the Materials Project"}], "energy_above_that_mixture_meV_per_atom": 46}, "structure": {"cell": {"a": 5.083, "b": 5.325, "c": 6.952, "alpha": 104.85, "beta": 101.59, "gamma": 107.94}, "sites": [["Mg", "1a", 0, 0, 0], ["Mg", "1a", 0.2895, 0.6078, 0.4971], ["V", "1a", 0.6307, 0.287, 0.2165], ["V", "1a", 0.6653, 0.2714, 0.7106], ["Si", "1a", 0.3446, 0.6012, 0.934], ["Si", "1a", 0.9569, 0.9516, 0.4463], ["O", "1a", 0.0712, 0.4888, 0.7217], ["O", "1a", 0.2538, 0.0436, 0.6333], ["O", "1a", 0.3334, 0.3871, 0.0665], ["O", "1a", 0.3471, 0.8992, 0.0738], ["O", "1a", 0.5449, 0.3568, 0.443], ["O", "1a", 0.63, 0.6429, 0.8505], ["O", "1a", 0.6799, 0.9262, 0.5355], ["O", "1a", 0.7517, 0.2213, 0.9415], ["O", "1a", 0.9424, 0.6478, 0.3051], ["O", "1a", 0.9531, 0.1491, 0.2986]], "relaxed_in": "r²SCAN+U (U = 1 eV on V)", "before_relaxation": {"source": "a calculated one from the Materials Project", "space_group": "P1", "cell": {"a": 5.145, "b": 5.407, "c": 6.981, "alpha": 104.76, "beta": 101.16, "gamma": 108.23}, "sites": [["Mg", "1a", 0, 0, 0], ["Mg", "1a", 0.2882, 0.5933, 0.4925], ["V", "1a", 0.6357, 0.2841, 0.2112], ["V", "1a", 0.6596, 0.273, 0.7077], ["Si", "1a", 0.3441, 0.6019, 0.939], ["Si", "1a", 0.956, 0.95, 0.4536], ["O", "1a", 0.0727, 0.4882, 0.7265], ["O", "1a", 0.2487, 0.0479, 0.6437], ["O", "1a", 0.3346, 0.3928, 0.0767], ["O", "1a", 0.3441, 0.8987, 0.0769], ["O", "1a", 0.5466, 0.3518, 0.4501], ["O", "1a", 0.632, 0.6428, 0.8576], ["O", "1a", 0.6766, 0.9226, 0.5419], ["O", "1a", 0.7509, 0.2204, 0.9493], ["O", "1a", 0.9464, 0.6483, 0.3154], ["O", "1a", 0.9536, 0.1448, 0.3029]]}}, "notes_on_the_results": {"notes": ["Through its 5 O, Mg1 shares edges with 2 V, and corners with 2 Mg (Mg–O–Mg 113 to 118°), 2 V and 4 Si. Through its 7 O, Mg2 shares edges with 3 V and 2 Si, and corners with 2 Mg, 2 V and 2 Si. Through its 6 O, V1 shares edges with 3 Mg, and corners with 1 Mg, 2 V (V–O–V 132 to 138°) and 4 Si. Through its 6 O, V2 shares edges with 2 Mg, and corners with 3 Mg, 2 V (V–O–V 132 to 138°) and 4 Si. Through its 4 O, each Si shares an edge with 1 Mg, and corners with 3 Mg and 4 V.", "Learned potentials relaxed some other structures of this formula and put them higher, and DFT didn't calculate them, so one may still be lower. The nearest is in space group Cc, and is estimated to lie about 20 meV per atom higher.", "The magnetic order is undecided, since the lowest states are too close to rank with confidence.", "The gap depends on the order: in r²SCAN+U and on the same k-points, another state, with a net moment of 1.0 μB per formula unit, has a gap that is 0.08 eV narrower.", "Occupations of the d shells' natural orbitals, out of 1 for each spin, with U = 1 eV on V: V1, majority 0.99, 0.35, 0.28, 0.26, 0.21 and minority 0.31, 0.26, 0.21, 0.17, 0.09; V2, majority 0.99, 0.35, 0.27, 0.26, 0.22 and minority 0.31, 0.26, 0.20, 0.17, 0.09.", "The electrons with a U may settle in several states, and this is the lowest that a search found in this cell."]}, "run_times": {"relaxation_and_ground_state": ["The learned potential PET-OMat, first guess at the structure, which DFT may not use (16 atoms): 13 s on 4 vCPUs (Intel Xeon).", "r²SCAN+U single point, 26 runs (spin-polarised): from 8 s (16 atoms, 60 k-points, light settings) to 53 s (32 atoms, 120 k-points) on 16 vCPUs (AMD EPYC), summing to 7.3 min.", "r²SCAN+U single point (16 atoms, 60 k-points, light settings): 15 s on 4 vCPUs (AMD EPYC).", "r²SCAN+U search for the lowest filling of the orbitals, 2 runs (spin-polarised, light settings): 21 s (32 atoms, 8 k-points) and 42 s (16 atoms, 18 k-points) on 4 vCPUs (AMD EPYC).", "r²SCAN+U relaxation (16 atoms, 120 k-points, spin-polarised, 8 steps): 45 s on 16 vCPUs (AMD EPYC).", "r²SCAN+U single point with band energies, 3 runs (32 atoms, 120 k-points, spin-polarised): from 59 s (bands at 30 k-points) to 81 s (bands at 115 k-points) on 16 vCPUs (AMD EPYC), summing to 3.3 min.", "Together these used 3.1 vCPU-hours."]}}